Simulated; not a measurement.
{"formula": "Ca5Se4S", "space_group": "Immm", "property": "infrared spectrum", "method": {"name": "r²SCAN+rVV10, from the harmonic vibrations at Γ and the Born charges, with the response to a field in r²SCAN", "program": "dft", "known_error": "In our tests of r²SCAN on 200 measured infrared and Raman lines of 41 crystals, half of the frequencies were within 1.6% and nine in ten within 7%, soft ones worst, but no intensity was compared with a measurement."}, "notes": ["By symmetry, the optical modes are 4Ag + 4B2g + 4B3g, seen in Raman spectra alone; and 5B1u + 5B2u + 5B3u, seen in infrared spectra alone.", "Only a few kinds of bond are examined in naming a mode's motion, so it may also stretch others.", "The lines are at their harmonic, transverse frequencies. Stability away from Γ wasn't calculated. Intensities are areas, averaged over directions and for a mole of the formula as it's written. A relative one has the largest as 100, and is null where symmetry forbids the line. Brackets give the direction of the field that is absorbed. Only the main shares of the kinetic energy are given.", "The remaining notes are on the crystal's structure and ground state.", "The gap in r²SCAN+rVV10 is typically 20 to 30% too narrow, by our tests."], "caution": "Some of these results are doubtful; see the notes after them.", "values": {"infrared_active_lines": 15, "strongest_line_cm-1": 197, "its_intensity_km_per_mol": 900, "total_intensity_km_per_mol": 3304, "highest_polar_longitudinal_frequency_cm-1": 302, "lines": [{"frequency_cm-1": 83, "symmetry": "B3g", "relative_intensity": null, "raman_active": true, "kinetic_energy": "Se 71%, Ca 29%"}, {"frequency_cm-1": 88, "symmetry": "B2u (∥ b)", "relative_intensity": 0, "raman_active": false, "kinetic_energy": "Se 53%, Ca 39%"}, {"frequency_cm-1": 99, "symmetry": "B2g", "relative_intensity": null, "raman_active": true, "kinetic_energy": "Se 73%, Ca 27%"}, {"frequency_cm-1": 105, "symmetry": "B3u (∥ a)", "relative_intensity": 0, "raman_active": false, "kinetic_energy": "Se 79%, Ca 21%"}, {"frequency_cm-1": 110, "symmetry": "B2g", "relative_intensity": null, "raman_active": true, "kinetic_energy": "Se 76%, Ca 24%"}, {"frequency_cm-1": 120, "symmetry": "Ag", "relative_intensity": null, "raman_active": true, "kinetic_energy": "Se 80%, Ca 20%"}, {"frequency_cm-1": 124, "symmetry": "B3g", "relative_intensity": null, "raman_active": true, "kinetic_energy": "Se 74%, Ca 26%"}, {"frequency_cm-1": 125, "symmetry": "B1u (∥ c)", "relative_intensity": 0, "raman_active": false, "kinetic_energy": "Se 77%, Ca 21%"}, {"frequency_cm-1": 126, "symmetry": "B3u (∥ a)", "relative_intensity": 2, "raman_active": false, "kinetic_energy": "Ca 63%, S 25%"}, {"frequency_cm-1": 139, "symmetry": "Ag", "relative_intensity": null, "raman_active": true, "kinetic_energy": "Se 84%, Ca 16%"}, {"frequency_cm-1": 142, "symmetry": "B2u (∥ b)", "relative_intensity": 9, "raman_active": false, "kinetic_energy": "Ca 64%, Se 31%"}, {"frequency_cm-1": 159, "symmetry": "B1u (∥ c)", "relative_intensity": 12, "raman_active": false, "kinetic_energy": "Ca 53%, Se 27%, S 19%"}, {"frequency_cm-1": 161, "symmetry": "B2g", "relative_intensity": null, "raman_active": true, "kinetic_energy": "Ca 76%, Se 24%"}, {"frequency_cm-1": 175, "symmetry": "B3u (∥ a)", "relative_intensity": 28, "raman_active": false, "kinetic_energy": "Ca 74%, Se 25%", "motion": "stretches Ca–Se"}, {"frequency_cm-1": 184, "symmetry": "B2g", "relative_intensity": null, "raman_active": true, "kinetic_energy": "Ca 73%, Se 27%", "motion": "stretches Ca–Se"}, {"frequency_cm-1": 197, "symmetry": "B3u (∥ a)", "relative_intensity": 33, "raman_active": false, "kinetic_energy": "Ca 73%, Se 26%", "motion": "stretches Ca–Se"}, {"frequency_cm-1": 197, "symmetry": "B2u (∥ b)", "relative_intensity": 100, "raman_active": false, "kinetic_energy": "Ca 44%, S 41%, Se 15%"}, {"frequency_cm-1": 198, "symmetry": "B2u (∥ b)", "relative_intensity": 3, "raman_active": false, "kinetic_energy": "Ca 42%, S 40%, Se 18%"}, {"frequency_cm-1": 198, "symmetry": "B1u (∥ c)", "relative_intensity": 95, "raman_active": false, "kinetic_energy": "Ca 70%, Se 21%", "motion": "stretches Ca–Se"}, {"frequency_cm-1": 203, "symmetry": "B3g", "relative_intensity": null, "raman_active": true, "kinetic_energy": "Ca 71%, Se 29%", "motion": "stretches Ca–Se"}, {"frequency_cm-1": 206, "symmetry": "Ag", "relative_intensity": null, "raman_active": true, "kinetic_energy": "Ca 80%, Se 20%", "motion": "stretches Ca–Se"}, {"frequency_cm-1": 209, "symmetry": "B2u (∥ b)", "relative_intensity": 10, "raman_active": false, "kinetic_energy": "Ca 75%, Se 25%", "motion": "stretches Ca–Se"}, {"frequency_cm-1": 211, "symmetry": "B3g", "relative_intensity": null, "raman_active": true, "kinetic_energy": "Ca 74%, Se 26%", "motion": "stretches Ca–Se"}, {"frequency_cm-1": 214, "symmetry": "B3u (∥ a)", "relative_intensity": 60, "raman_active": false, "kinetic_energy": "S 67%, Ca 32%", "motion": "stretches Ca–S"}, {"frequency_cm-1": 219, "symmetry": "B1u (∥ c)", "relative_intensity": 4, "raman_active": false, "kinetic_energy": "Ca 63%, S 26%", "motion": "stretches Ca–Se"}, {"frequency_cm-1": 245, "symmetry": "Ag", "relative_intensity": null, "raman_active": true, "kinetic_energy": "Ca 84%, Se 16%"}, {"frequency_cm-1": 272, "symmetry": "B1u (∥ c)", "relative_intensity": 11, "raman_active": false, "kinetic_energy": "Ca 56%, S 38%"}]}, "structure": {"cell": {"a": 4.141, "b": 5.866, "c": 20.731}, "sites": [["Ca", "2a", 0, 0, 0], ["Ca", "4i", 0, 0, 0.2008], ["Ca", "4i", 0, 0, 0.4041], ["Se", "4j", 0.5, 0, 0.0995], ["Se", "4j", 0.5, 0, 0.3017], ["S", "2d", 0.5, 0, 0.5]], "relaxed_in": "r²SCAN+rVV10", "starting_structure": "a calculated one from the Alexandria database"}, "ground_state": {"method": "r²SCAN+rVV10", "program": "dft", "energy_above_hull_meV_per_atom": 6, "magnetic_order": "none"}, "notes_on_the_results": {"notes": ["The second strongest line, at 198 cm⁻¹, is 95% as strong as the strongest, so a small error could make them change places.", "The Born charges, as means over directions and each element's atoms, are 2.33 for Ca, −2.30 for Se and −2.45 for S."]}, "run_times": {"this_property": ["r²SCAN+rVV10 finite-difference Γ-point phonons with their ground state (10 atoms, 64 k-points): 62 s on 16 vCPUs (AMD EPYC).", "r²SCAN DFPT permittivity and Born charges with their ground state (10 atoms, 64 k-points, further k-points of its own for the field's response): 25 s on 16 vCPUs (AMD EPYC).", "Together these used 23 vCPU-minutes."]}}